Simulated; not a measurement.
{"formula": "BaPd(IO3)4", "space_group": "P1", "property": "a U for most anions' p and metals' d shells, and the gap", "method": {"name": "ACBN0, starting from the crystal as relaxed in r²SCAN", "program": "Octopus 16.4; Quantum ESPRESSO 7.5", "run_in": "PBEsol+U by ACBN0", "as_run": ["Octopus calculated a U, less its J, for each shell below, from its own orbitals and occupations by ACBN0, self-consistently in PBEsol, without spin or spin–orbit coupling and with no atom moved."], "by_quantity": ["band gap: PBEsol with ACBN0's U's"], "in_general": "ACBN0 gives most anions' p shells and most metals' filled or filling d shells a U, from their Hartree–Fock energy, self-consistently in PBEsol without spin–orbit coupling. Its orbitals aren't orthogonalised, which can change gaps by 1 eV. A magnet starts from its ground state's order, and its orbitals' states aren't searched. On 67 crystals, four magnetic, our tests missed measured gaps by 0.5 eV on average, and by up to 2.4. Octopus calculates the U's and the bands, and Quantum ESPRESSO checks the gap with the same U's. Our own scripts read the gaps from them."}, "notes": ["Octopus calculated a U, less its J, for each shell below, from its own orbitals and occupations by ACBN0, self-consistently in PBEsol, without spin or spin–orbit coupling and with no atom moved.", "The band edges were sought on the k-mesh, and at the ground state's own edges and nearest valleys."], "values": {"band_gap_by_ACBN0_in_eV": 2.49, "mean_U_of_the_most_electronegative_anion's_p_shell_by_ACBN0_in_eV": 6.4}, "structure": {"cell": {"a": 5.835, "b": 7.374, "c": 8.109, "alpha": 105.35, "beta": 94.36, "gamma": 112.66}, "sites": [["Ba", "1a", 0.0008, 0.0003, 0.0003], ["Pd", "1a", 0.2191, 0.9977, 0.4747], ["I", "1a", 0.3011, 0.6928, 0.6898], ["I", "1a", 0.3075, 0.6432, 0.1739], ["I", "1a", 0.6111, 0.3441, 0.848], ["I", "1a", 0.6823, 0.308, 0.3425], ["O", "1a", 0.0326, 0.3955, 0.0943], ["O", "1a", 0.0801, 0.7809, 0.5928], ["O", "1a", 0.111, 0.7894, 0.2356], ["O", "1a", 0.1692, 0.697, 0.8862], ["O", "1a", 0.2919, 0.2109, 0.7066], ["O", "1a", 0.3401, 0.2131, 0.3528], ["O", "1a", 0.424, 0.6436, 0.3865], ["O", "1a", 0.483, 0.3109, 0.0417], ["O", "1a", 0.5765, 0.9396, 0.774], ["O", "1a", 0.6306, 0.6018, 0.8781], ["O", "1a", 0.688, 0.0639, 0.2283], ["O", "1a", 0.8121, 0.3393, 0.5637]], "relaxed_in": "r²SCAN", "starting_structure": "a measured one from the Crystallography Open Database"}, "notes_on_the_results": {"notes": ["Hubbard U: Pd 4d 2.07, I1 5p 0.42, I2 5p 0.44, I3 5p 0.46, I4 5p 0.44, O1 2p 6.49, O10 2p 6.56, O11 2p 6.61, O12 2p 6.69, O2 2p 6.20, O3 2p 6.16, O4 2p 6.39, O5 2p 6.28, O6 2p 6.18, O7 2p 6.65, O8 2p 6.50 and O9 2p 6.60 eV. No other shell gets one. A state counts towards a U by its share on that shell, so the U is smaller, often by half, where the shell's band mixes with another.", "Band gap: those U's give 2.49 eV (Quantum ESPRESSO, which checks it, gives 2.49 eV). It is indirect, and the least direct one is 2.55 eV. In plain PBEsol, on the same structure, the gap is 1.88 eV."]}, "run_times": {"this_calculation": ["Octopus, PBEsol ACBN0 self-consistent DFT+U ground state with a second run without U (18 atoms, 16 k-points, 34×44×48 real-space grid): 24 min on 16 vCPUs (AMD EPYC)."]}}